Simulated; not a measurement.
{"formula": "VCo4Al5", "space_group": "P4/mmm", "property": "magnetic ordering temperature, exchange couplings and magnons", "method": {"name": "r²SCAN linear response, with a classical Monte Carlo", "program": "The DFT code and UppASD 6.0.2"}, "notes": ["The spins are turned slightly, with all the electrons free to relax, and the energy is mapped on E = −Σ J e·e over pairs of unit vectors, so a positive J favours parallel spins.", "The Curie–Weiss temperature is much rougher than an ordering temperature, and can have the wrong sign where couplings compete.", "A coupling's neighbours are the number of such pairs that an atom of its first site has, on average.", "An element's sites are numbered as they come in the structure.", "The remaining notes are on the crystal's structure and ground state.", "r²SCAN can give a metal moments that are too large, or that the real one lacks, and can choose the wrong order."], "caution": "Some of these results are doubtful; see the notes after them.", "values": {"neel_temperature_K": 807, "mean_field_temperature_K": 1430, "curie_weiss_temperature_K": -1260, "model_keeps_the_order": true, "magnon_bandwidth_meV": 594, "fastest_magnon_speed_km_per_s": 190, "slowest_magnon_speed_km_per_s": 120, "mean_spins_with_what_they_induce_μB": {"V": 1.6, "Co1": 0.45, "Co2": 0.47}, "chief_couplings": [{"pair": "V–V", "distance_Å": 2.78, "neighbours": 4, "spins": "opposed", "J_meV": -93.8}, {"pair": "V–V", "distance_Å": 3.94, "neighbours": 4, "spins": "parallel", "J_meV": -16.6}, {"pair": "V–V", "distance_Å": 5.57, "neighbours": 4, "spins": "parallel", "J_meV": 11.8}, {"pair": "Co1–Co1", "distance_Å": 2.78, "neighbours": 4, "spins": "opposed", "J_meV": -2.0}, {"pair": "Co2–Co2", "distance_Å": 2.78, "neighbours": 4, "spins": "opposed", "J_meV": -3.0}, {"pair": "Co2–Co2", "distance_Å": 2.91, "neighbours": 1, "spins": "parallel", "J_meV": 6.5}, {"pair": "Co2–Co2", "distance_Å": 4.03, "neighbours": 4, "spins": "opposed", "J_meV": -7.4}, {"pair": "Co1–Co2", "distance_Å": 2.92, "neighbours": 1, "spins": "parallel", "J_meV": 4.7}, {"pair": "Co1–Co2", "distance_Å": 4.04, "neighbours": 4, "spins": "opposed", "J_meV": -7.5}, {"pair": "Co1–Co2", "distance_Å": 5.84, "neighbours": 1, "spins": "parallel", "J_meV": 11.1}, {"pair": "V–Co1", "distance_Å": 3.39, "neighbours": 2, "spins": "parallel", "J_meV": 4.6}]}, "structure": {"cell": {"a": 2.784, "c": 15.548}, "sites": [["V", "1a", 0, 0, 0], ["Co", "2g", 0, 0, 0.2182], ["Co", "2g", 0, 0, 0.4063], ["Al", "1d", 0.5, 0.5, 0.5], ["Al", "2h", 0.5, 0.5, 0.1251], ["Al", "2h", 0.5, 0.5, 0.3123]], "relaxed_in": "r²SCAN", "starting_structure": "a calculated one from the Alexandria database"}, "ground_state": {"method": "r²SCAN", "program": "dft", "energy_above_hull_meV_per_atom": null, "magnetic_order": "antiferromagnetic", "kind_of_order_is_decided_in_this_method": null}, "notes_on_the_results": {"notes": ["The state that began with all its spins parallel has moments of quite other sizes and reversed spins on V and Co2, and lies 24 meV per spin above this order in r²SCAN, which is far less than spins in those directions do in the model. So its spins don't follow the model, and none of these values can be relied on.", "In this calculation it is a metal.", "All of one atom's couplings add up to: V +436, Co1 +55.3, Co2 +90.3 meV. In such a sum each counts as positive where it favours this order. The model fades them out between 12 and 24 Å, and each sum is of the faded ones, though the chief couplings are given whole. In the model, parallel spins lie 137 meV per spin above this order, with the structure held.", "In the model this order is stable against every small turn, so no spiral, canting or other order lies lower.", "Near its ordering temperature its more weakly coupled spins have lost most of their order, which loosens the ties among the rest. So that temperature is from a second Monte Carlo, on a larger sample that is shaped for the stiffness left there. It is only an estimate, and may be the temperature at which the order spreads across one of that sample's layers. Pairs with the small moments of Co1 and Co2 carry 54% of the couplings. Such moments change their size as they turn, which the model leaves out, so the temperatures are rough.", "The magnons are from linear spin-wave theory without anisotropy. The higher magnons would be broadened by the electrons' spin flips.", "The response is on a k-mesh of 400 points, with a smearing of 0.1 eV.", "A metal's distant couplings converge slowly. In our test on 142 metals of up to 16 atoms, by the force theorem, a k-mesh 1.5 times as fine, with the couplings faded out by 36 Å, changed the mean-field temperature by a median 1%. It changed those stiffnesses and magnon speeds that we would give as values by a median 3%, and one in ten by over 14%, and it reversed the order's stability against small turns in 9 of the metals.", "The remaining notes are on the crystal's structure and ground state.", "Whether the kind of order is decided isn't given, since it didn't pass our checks.", "The energy above the hull isn't given, since it didn't pass our checks."]}, "run_times": {"this_property": ["r²SCAN single point (20 atoms, 64 k-points, spin-polarised, light settings): 12 s on 4 vCPUs (AMD EPYC).", "r²SCAN single point with exchange couplings (20 atoms, 400 k-points, spin-polarised): 13 min on 16 vCPUs (Intel Xeon).", "UppASD, classical Heisenberg Monte Carlo temperature scan with the model's ground state and spin waves (10 spins and 12,110 couplings per cell, supercells of some thousands of spins): 8.8 min on 4 vCPUs (Intel Xeon).", "UppASD, classical Heisenberg Monte Carlo temperature scan on a larger sample (a supercell of some tens of thousands of spins): 36 min on 16 vCPUs (AMD EPYC).", "Together these used 13 vCPU-hours."]}}